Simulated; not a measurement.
{"formula": "Mg30MnVO32", "space_group": "P4/mmm", "property": "refractive index and optical absorption", "method": {"name": "r²SCAN+U by independent particles, moved to HSE06's gap, without excitons, local fields, phonons or spin–orbit coupling", "program": "dft", "known_error": "We have no test on magnets, and in our tests on 54 other crystals with direct gaps over 1.2 eV, it missed the refractive index measured below the gap by 3% on average."}, "notes": ["In a magnet one shift for all transitions is crude, and those within an ion's own shell, which colour many such crystals, are missing.", "The onsets share the error of HSE06's gap. In our tests on 44 magnetic insulators of 3d metals, HSE06 missed the measured gap, mostly an edge of absorption, by 0.7 eV on average, and was usually too wide.", "The remaining notes are on the crystal's structure and ground state.", "In our tests on oxides, the gap in r²SCAN with a U missed measured ones by 0.5 eV on average, and was about as often too wide as too narrow.", "r²SCAN+U can choose the wrong magnetic order, or give one to a crystal that really has none."], "caution": "The crystal's structure or ground state is in some doubt; see the notes after the results.", "structure": {"cell": {"a": 8.437, "c": 8.438}, "sites": [["Mg", "1a", 0, 0, 0], ["Mg", "1b", 0, 0, 0.5], ["Mg", "2e", 0, 0.5, 0.5], ["Mg", "2f", 0, 0.5, 0], ["Mg", "4j", 0.249, 0.249, 0], ["Mg", "4k", 0.2495, 0.2495, 0.5], ["Mg", "8s", 0.2499, 0, 0.2501], ["Mg", "8t", 0.2485, 0.5, 0.2503], ["Mn", "1c", 0.5, 0.5, 0], ["V", "1d", 0.5, 0.5, 0.5], ["O", "2g", 0, 0, 0.2502], ["O", "2h", 0.5, 0.5, 0.2512], ["O", "4i", 0, 0.5, 0.2506], ["O", "4l", 0.2489, 0, 0], ["O", "4m", 0.2494, 0, 0.5], ["O", "4n", 0.2426, 0.5, 0], ["O", "4o", 0.2451, 0.5, 0.5], ["O", "8r", 0.2503, 0.2503, 0.25]], "relaxed_in": "r²SCAN+U (U = 1.7 eV on Mn and 1 eV on V)", "starting_structure": "a calculated one from the Materials Project"}, "values": {"refractive_index_at_long_wavelengths": 1.73, "electronic_permittivity": 2.98, "refractive_index_at_589_nm": 1.74, "refractive_index_at_589_nm_by_polarisation": {"across c": 1.74, "along c": 1.75}, "birefringence_at_long_wavelengths": 0.012, "birefringence_at_589_nm": 0.016, "abbe_number": 54, "onset_of_direct_absorption_at_1_per_μm_eV": 4.14, "onset_above_band_gap_eV": 0.99, "onset_of_direct_absorption_at_10_per_μm_eV": 4.18, "direct_absorption_at_589_nm_per_μm": 0, "efficiency_of_an_ideal_solar_cell_0.5_μm_thick_by_direct_absorption_percent": 0.0}, "ground_state": {"method": "r²SCAN+U", "program": "dft", "energy_above_hull_meV_per_atom": 10, "magnetic_order": "ferrimagnetic", "kind_of_order_is_decided_in_this_method": false}, "notes_on_the_results": {"notes": ["Every transition is moved up by 0.67 eV, which makes the least direct gap 3.22 eV, as in HSE06. The band gap in HSE06 is 3.15 eV, and without phonons nothing is absorbed between the two. The calculated cell is nearly 32 copies of a smaller one, whose bands it folds together, so the least direct gap here may be an indirect gap of that smaller cell.", "The transition across r²SCAN+U's least direct gap, at Γ in this cell's folded zone, is forbidden or nearly so: its Kane energy 2|p|²/m is under 0.01 eV. The first transition at that point whose mean Kane energy is 1 eV or more lies 3.06 eV higher.", "Direct absorption that is under 1 per μm, but can still matter in a thick piece, begins at the least direct gap of 3.22 eV.", "Some polarisation reaches 1 per μm at 4.12 eV, and each has done so by 6.11 eV. But they don't all reach it at once until 6.26 eV. By axis, it is first reached at 6.10 eV across c and 4.12 eV along c.", "Up to 10 eV, the mean ε₂, smoothed by 0.1 eV, has a peak of 0.34 at 4.2 eV.", "Sunlight (AM1.5G) offers 1.2 mA/cm² above the band gap of 3.15 eV, of which a film 500 nm thick on a mirror, with no reflection at its front, absorbs 0.0 by direct transitions. With only the radiative loss of a perfect absorber with that gap, a film's efficiency would be 0.0%.", "The remaining notes are on the crystal's structure and ground state.", "The lowest calculated mixture of competing phases rests on the fitted energy of Mn, with which that metal's compounds are usually off by 0.1 eV for each of its atoms, and seldom by over 0.3. Alloys and other metal-rich compounds of Mn are left out in r²SCAN+U, and one of them might lower the mixture.", "The magnetic order is undecided, since the lowest states are too close to rank with confidence."]}, "run_times": {"this_property": ["HSE06 single point with band energies (64 atoms, 8 k-points, bands at 3 k-points, spin-polarised): 81 s on 32 vCPUs (Intel Xeon).", "r²SCAN+U single point with independent-particle optics (64 atoms, 96 k-points, 48-point k-mesh for the optics, 420 bands, k·p interpolation between the k-points, spin-polarised): 3.8 min on 16 vCPUs (Intel Xeon).", "r²SCAN+U single point with independent-particle optics (64 atoms, 96 k-points, 1 k-point for the optics, 98 empty bands, spin-polarised): 3.0 min on 16 vCPUs (Intel Xeon).", "Together these used 2.5 vCPU-hours."]}}